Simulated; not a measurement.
{"material": "amorphous SiO₂/largely crystalline HfO₂ with an oxide layer of 75% Sn and 25% Ga", "family": "dipole layers between amorphous silica and largely crystalline hafnia", "design": {"dopant": "Sn", "codopant": "Ga", "share": 25}, "added_cations_1e14_per_cm2": {"Ga": 1.81, "Sn": 5.44}, "method": "Learned potentials made this structure. NEP89 quenched the two films, and PET-MAD relaxed them, and then, with every mass set to 25 u, melted the middle of the stack at 5000 K, held it at 3200 K for 4.5 ps, cooled it to 1400 K in 9 ps and then to 100 K, and relaxed it. r²SCAN at 500 eV (PAW, Γ point, dipole correction) then relaxed it for up to 12 steps, towards 0.12 eV/Å. Atoms tagged 0 stayed where the potentials put them, and those tagged 2 moved as one body. The undoped stacks' and crystalline oxides' values were calculated beforehand in the DFT code, with the same PAW files. A threshold shift is the vacuum step of a blank, which is the same stack with a layer of HfO₂, less this stack's.", "check_against_measurements": "This method missed its check: for six elements, differences between mean shifts were 0.32 V off, where 0.25 was allowed and predicting no change gives 0.44. That supports a large change's direction, and not its size. The other quantities are unchecked. No measured shift was compared for Ga. No measured shift was compared for Sn.", "limits": "There is no silicon channel, gate metal or fixed charge, and the layer was put at the interface by hand. The potentials have no explicit long-range electrostatics. PET-MAD's energies favour large dipoles more than r²SCAN's do, so it probably exaggerates differences between layers. The slab's free faces can set its gap. The melt's height is fixed by an assumed volume for each oxide, which the added thickness mostly repeats.", "note": "This is one small glass. Its step scatters from glass to glass by 0.6 to 1.2 V, depending on the layer, so only the mean of many is a prediction. A state's shares are as the DFT code divides it among the atoms, and another division would give other shares.", "zero_of_the_shifts": "The blank only adds HfO₂ to HfO₂, which should shift nothing, yet its vacuum step lies 0.26 ± 0.05 V from that of the stack with no layer, for an unknown cause. So the zero of these shifts is unsure by about that much, and those from the blank were mostly more negative than the measured ones.", "threshold_shift_of_all_cells_V": {"mean": 0.114, "standard_error": 0.069, "cells": 120, "mean_from_the_stack_with_no_layer": 0.375}, "r2SCAN": {"vacuum_step_hafnia_less_silica_eV": -1.68, "slab_gap_eV": 2.574, "highest_filled_state_shares": {"O": 0.94, "Si": 0.0, "Hf": 0.06, "Sn": 0.0, "Ga": 0.0}, "lowest_empty_state_shares": {"O": 0.57, "Si": 0.02, "Hf": 0.02, "Sn": 0.37, "Ga": 0.02}, "threshold_shift_V": 0.16, "largest_force_left_eV_per_angstrom": 0.107, "dopants": {"Ga": {"effective_coordination_number": 3.77, "oxygen_bond_angstrom": 1.856, "share_of_its_oxygens_on_Si": 0.71, "share_of_its_oxygens_on_Hf": 0.14}, "Sn": {"effective_coordination_number": 4.62, "oxygen_bond_angstrom": 2.0, "share_of_its_oxygens_on_Si": 0.46, "share_of_its_oxygens_on_Hf": 0.33}}, "Si_O_Si_bridges": 39, "oxygens_on_one_Si": 18, "O_O_bonds": 0}, "structure_from_the_learned_potentials": {"cell_angstrom": [10.5, 10.5, 29.0], "elements": "O Si O Si O O O Si O O Si Si O O Si Si O Si O Si O O O O O O Si O O Si Si O Si O O O O O O O O O Si O Si Si Si Si O O O O O O O O Si Si O O O O Si Si O O Si O O O O Si O O Hf O Hf O O O O O O O Hf Hf O Hf O O O O O O O O O O O Hf O Hf O O O Hf Hf O Hf O Hf O O O O Hf O O O O O Hf Hf Hf O Hf O Hf O O O O O Hf Hf O Hf Hf Hf O Hf O Hf O O O O Sn Ga Sn O O O O O Ga O Sn Sn O O O Sn O O O Sn", "tags": "10011010111001110001011000111001110010000001100101111000100010110011111012112111111111122212211122222221211122212221212122211111222121122221112211111111111111111111111", "positions_angstrom": [[5.866, 1.069, 12.027], [8.084, 5.656, 6.462], [2.458, 1.23, 7.658], [1.555, 2.168, 10.95], [4.106, 6.208, 9.819], [4.621, 7.228, 5.367], [2.277, 3.043, 9.764], [8.967, 0.831, 7.047], [3.827, 7.903, 11.819], [6.294, 8.316, 10.524], [4.116, 4.998, 13.477], [7.81, 8.662, 6.664], [7.625, 8.585, 8.297], [8.418, 6.544, 10.552], [3.184, 6.612, 11.115], [6.781, 9.384, 9.451], [8.011, 5.58, 8.091], [2.859, 3.557, 5.629], [8.404, 7.239, 6.135], [8.803, 6.407, 12.122], [5.014, 1.647, 7.105], [10.04, 7.378, 12.47], [0.228, 2.87, 11.582], [6.356, 9.006, 6.032], [0.539, 3.223, 7.827], [4.599, 8.04, 7.831], [6.924, 1.488, 10.875], [9.35, 4.245, 9.851], [7.516, 6.982, 13.009], [5.016, 5.669, 5.781], [3.93, 6.607, 8.257], [7.551, 0.098, 10.268], [1.227, 7.384, 9.07], [3.188, 5.391, 12.188], [9.648, 1.973, 6.098], [4.716, 5.544, 7.359], [1.145, 0.813, 10.188], [10.43, 6.488, 8.815], [6.643, 5.344, 5.697], [5.637, 10.237, 8.62], [2.336, 6.854, 8.015], [2.965, 3.714, 7.241], [6.07, 1.26, 8.252], [8.088, 2.491, 11.408], [6.074, 9.571, 15.157], [10.417, 3.417, 6.308], [4.815, 8.59, 6.301], [10.159, 9.036, 12.392], [9.85, 0.458, 8.341], [9.978, 9.509, 10.847], [5.336, 6.516, 16.325], [2.601, 1.9, 12.111], [1.716, 6.999, 10.576], [3.967, 4.629, 5.034], [7.546, 1.38, 7.605], [0.984, 8.976, 8.906], [0.164, 0.53, 16.951], [3.644, 0.997, 6.516], [3.87, 9.921, 6.086], [9.304, 4.615, 6.077], [4.91, 3.624, 13.192], [1.226, 3.705, 5.326], [9.068, 5.741, 9.291], [9.299, 3.576, 11.319], [8.76, 9.914, 6.259], [3.258, 1.998, 5.27], [0.171, 10.213, 9.548], [10.281, 8.344, 15.471], [6.098, 2.156, 9.614], [9.072, 4.815, 12.393], [1.023, 9.471, 13.154], [2.073, 2.758, 8.193], [7.336, 8.503, 15.521], [3.257, 9.082, 22.144], [3.664, 0.856, 16.533], [8.586, 7.727, 20.342], [1.505, 7.968, 22.429], [1.572, 10.45, 20.235], [3.118, 2.254, 18.123], [3.787, 0.869, 14.568], [1.577, 5.081, 19.908], [6.714, 2.382, 18.63], [4.804, 2.46, 20.261], [1.455, 7.519, 20.299], [3.227, 0.958, 19.836], [3.18, 6.379, 19.827], [5.162, 10.358, 19.913], [10.256, 0.055, 23.532], [8.504, 4.152, 23.958], [5.003, 4.152, 23.966], [5.31, 6.171, 13.559], [8.507, 1.346, 23.907], [1.507, 9.406, 23.956], [4.927, 7.709, 20.266], [3.525, 7.432, 18.111], [8.61, 10.341, 20.179], [10.254, 9.082, 22.143], [8.504, 9.404, 23.958], [5.004, 6.595, 23.909], [3.256, 5.302, 23.534], [10.252, 1.305, 21.948], [3.257, 0.051, 23.535], [1.502, 6.596, 23.901], [7.227, 10.434, 18.004], [1.501, 1.348, 23.905], [10.455, 0.934, 19.88], [10.296, 6.242, 19.866], [6.926, 0.443, 14.993], [6.755, 0.053, 23.534], [3.258, 3.832, 22.143], [8.503, 2.717, 22.432], [8.696, 2.42, 20.195], [6.751, 3.833, 22.145], [3.257, 1.305, 21.952], [5.006, 9.403, 23.962], [1.541, 3.723, 18.439], [6.75, 6.556, 21.952], [1.337, 5.63, 16.651], [6.752, 9.084, 22.142], [1.474, 2.503, 20.173], [10.255, 6.554, 21.948], [8.504, 7.968, 22.432], [6.754, 5.301, 23.536], [8.544, 8.906, 18.724], [4.902, 5.16, 20.019], [6.657, 6.293, 19.821], [6.653, 4.861, 18.287], [4.94, 8.861, 18.471], [1.508, 4.154, 23.958], [3.256, 6.556, 21.951], [5.008, 1.346, 23.911], [0.37, 1.879, 17.88], [8.506, 6.593, 23.902], [4.977, 3.623, 18.597], [8.349, 3.756, 18.645], [10.256, 3.83, 22.143], [5.005, 7.965, 22.433], [1.507, 2.716, 22.431], [10.256, 5.302, 23.531], [5.47, 9.055, 13.79], [6.887, 0.917, 19.934], [1.518, 0.164, 16.09], [5.004, 2.715, 22.435], [6.754, 1.307, 21.951], [9.363, 0.504, 15.971], [9.735, 7.278, 18.135], [5.219, 2.16, 16.694], [7.175, 1.53, 16.652], [8.871, 9.558, 14.937], [4.323, 1.785, 12.965], [3.398, 10.212, 18.193], [10.238, 10.028, 18.186], [3.334, 4.802, 17.976], [8.426, 5.259, 20.094], [2.769, 7.961, 15.332], [1.486, 9.069, 14.859], [8.87, 9.65, 13.167], [3.286, 6.324, 16.32], [10.142, 6.524, 16.345], [8.412, 3.004, 16.76], [10.179, 4.595, 18.35], [8.525, 5.754, 15.549], [6.794, 6.52, 15.042], [5.055, 9.7, 16.418], [6.78, 7.844, 18.444], [3.341, 4.935, 14.869], [5.712, 7.838, 12.294]]}, "structure_after_r2SCAN": {"cell_angstrom": [10.5, 10.5, 29.0], "elements": "O Si O Si O O O Si O O Si Si O O Si Si O Si O Si O O O O O O Si O O Si Si O Si O O O O O O O O O Si O Si Si Si Si O O O O O O O O Si Si O O O O Si Si O O Si O O O O Si O O Hf O Hf O O O O O O O Hf Hf O Hf O O O O O O O O O O O Hf O Hf O O O Hf Hf O Hf O Hf O O O O Hf O O O O O Hf Hf Hf O Hf O Hf O O O O O Hf Hf O Hf Hf Hf O Hf O Hf O O O O Sn Ga Sn O O O O O Ga O Sn Sn O O O Sn O O O Sn", "tags": "10011010111001110001011000111001110010000001100101111000100010110011111012112111111111122212211122222221211122212221212122211111222121122221112211111111111111111111111", "positions_angstrom": [[5.874, 1.089, 12.015], [8.084, 5.656, 6.462], [2.458, 1.23, 7.658], [1.544, 2.177, 10.95], [4.104, 6.202, 9.817], [4.621, 7.228, 5.367], [2.273, 3.04, 9.762], [8.967, 0.831, 7.047], [3.802, 7.888, 11.817], [6.275, 8.324, 10.516], [4.102, 5.011, 13.465], [7.81, 8.662, 6.664], [7.625, 8.585, 8.297], [8.42, 6.571, 10.544], [3.172, 6.596, 11.105], [6.78, 9.387, 9.447], [8.011, 5.58, 8.091], [2.859, 3.557, 5.629], [8.404, 7.239, 6.135], [8.788, 6.435, 12.115], [5.014, 1.647, 7.105], [10.014, 7.416, 12.483], [0.236, 2.903, 11.592], [6.356, 9.006, 6.032], [0.539, 3.223, 7.827], [4.599, 8.04, 7.831], [6.939, 1.498, 10.864], [9.351, 4.263, 9.858], [7.502, 7.018, 12.995], [5.016, 5.669, 5.781], [3.93, 6.607, 8.257], [7.55, 0.103, 10.261], [1.227, 7.385, 9.067], [3.183, 5.361, 12.163], [9.648, 1.973, 6.098], [4.716, 5.544, 7.359], [1.12, 0.819, 10.202], [10.43, 6.488, 8.815], [6.643, 5.344, 5.697], [5.637, 10.237, 8.62], [2.336, 6.854, 8.015], [2.965, 3.714, 7.241], [6.07, 1.26, 8.252], [8.104, 2.496, 11.403], [6.021, 9.645, 15.114], [10.417, 3.417, 6.308], [4.815, 8.59, 6.301], [10.097, 9.076, 12.36], [9.85, 0.458, 8.341], [9.937, 9.5, 10.805], [5.28, 6.676, 16.256], [2.597, 1.907, 12.107], [1.708, 6.993, 10.572], [3.967, 4.629, 5.034], [7.546, 1.38, 7.605], [0.984, 8.976, 8.906], [0.105, 0.652, 16.868], [3.644, 0.997, 6.516], [3.87, 9.921, 6.086], [9.304, 4.615, 6.077], [4.899, 3.624, 13.244], [1.226, 3.705, 5.326], [9.067, 5.754, 9.291], [9.302, 3.598, 11.327], [8.76, 9.914, 6.259], [3.258, 1.998, 5.27], [0.168, 10.214, 9.538], [10.215, 8.474, 15.434], [6.106, 2.165, 9.608], [9.054, 4.843, 12.392], [0.945, 9.569, 13.11], [2.073, 2.758, 8.193], [7.297, 8.601, 15.494], [3.199, 9.181, 22.07], [3.607, 0.948, 16.476], [8.538, 7.824, 20.262], [1.447, 8.067, 22.355], [1.509, 10.556, 20.155], [3.061, 2.363, 18.041], [3.781, 0.862, 14.515], [1.528, 5.177, 19.826], [6.65, 2.506, 18.568], [4.734, 2.568, 20.192], [1.394, 7.613, 20.222], [3.161, 1.073, 19.765], [3.12, 6.481, 19.76], [5.122, 10.47, 19.83], [10.198, 0.154, 23.458], [8.446, 4.252, 23.884], [4.945, 4.251, 23.891], [5.307, 6.166, 13.516], [8.449, 1.446, 23.833], [1.45, 9.506, 23.882], [4.857, 7.814, 20.194], [3.458, 7.534, 18.04], [8.553, 10.43, 20.111], [10.197, 9.182, 22.069], [8.446, 9.504, 23.884], [4.947, 6.694, 23.834], [3.199, 5.401, 23.46], [10.194, 1.404, 21.873], [3.199, 0.151, 23.461], [1.444, 6.696, 23.827], [7.209, 10.57, 17.919], [1.443, 1.447, 23.83], [10.395, 1.037, 19.807], [10.24, 6.335, 19.8], [6.87, 0.52, 14.924], [6.698, 0.152, 23.46], [3.2, 3.932, 22.069], [8.446, 2.816, 22.358], [8.636, 2.516, 20.111], [6.693, 3.933, 22.07], [3.199, 1.405, 21.878], [4.948, 9.502, 23.887], [1.483, 3.837, 18.347], [6.692, 6.655, 21.878], [1.286, 5.708, 16.598], [6.695, 9.183, 22.068], [1.415, 2.604, 20.095], [10.197, 6.654, 21.874], [8.446, 8.067, 22.358], [6.696, 5.401, 23.462], [8.496, 9.01, 18.645], [4.847, 5.264, 19.955], [6.602, 6.405, 19.75], [6.59, 4.986, 18.215], [4.87, 8.961, 18.409], [1.45, 4.254, 23.884], [3.199, 6.655, 21.876], [4.951, 1.445, 23.836], [0.313, 1.999, 17.792], [8.449, 6.693, 23.828], [4.923, 3.734, 18.539], [8.284, 3.872, 18.569], [10.198, 3.93, 22.069], [4.947, 8.065, 22.359], [1.449, 2.816, 22.356], [10.198, 5.402, 23.457], [5.431, 9.08, 13.758], [6.845, 1.023, 19.858], [1.47, 0.271, 16.028], [4.946, 2.814, 22.361], [6.696, 1.407, 21.876], [9.32, 0.636, 15.869], [9.695, 7.384, 18.064], [5.171, 2.251, 16.614], [7.115, 1.634, 16.57], [8.798, 9.682, 14.867], [4.326, 1.799, 12.933], [3.338, 10.317, 18.132], [10.172, 10.152, 18.096], [3.288, 4.916, 17.899], [8.362, 5.356, 20.026], [2.655, 8.01, 15.262], [1.424, 9.184, 14.808], [8.788, 9.694, 13.097], [3.24, 6.415, 16.266], [10.126, 6.653, 16.275], [8.324, 3.121, 16.668], [10.117, 4.695, 18.294], [8.483, 5.865, 15.564], [6.762, 6.613, 15.016], [5.007, 9.789, 16.374], [6.723, 7.974, 18.393], [3.312, 5.0, 14.85], [5.685, 7.847, 12.277]]}, "run_times": ["melt and quench of 2 cells with the learned potential PET-MAD, 64 runs (167 atoms): 2,105 to 6,058 s each on 4 vCPUs (AMD EPYC, Intel Xeon).", "r²SCAN relaxation, 128 runs (167 atoms): 113 to 1,350 s each on 16 vCPUs (AMD EPYC, Intel Xeon).", "HSE06 single point, 4 runs (167 atoms): 551 to 1,048 s each on 16 vCPUs (Intel Xeon)."]}